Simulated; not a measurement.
{"material": "ZrCu₅ on 4H-SiC(0001)", "family": "contacts to silicon carbide", "design": {"semiconductor": "4H-SiC", "face": "(0001)", "contact": "ZrCu5"}, "name": "ZrCu₅ on 4H-SiC(0001)", "semiconductor": "4H-SiC", "semiconductor_face": "(0001)", "contact": "ZrCu5", "contact_structure": "relaxed from COD 1524372", "contact_space_group": "F-43m", "spin": "none, so any magnetic order is left out", "terminating_element": null, "segregated_element": null, "method": "Periodic cells of alternating semiconductor and contact, each with two interfaces and its own orientation of the contact, which takes the strain. The learned potential PET-MAD chose each cell's endings and arrangement. Our DFT code then relaxed all but the semiconductor's middle in r²SCAN (PAW, 480 eV). A barrier joins r²SCAN's Fermi level to the bulk's HSE06 band edges through the electrostatic potential in that middle, with spin–orbit coupling in the valence edge. It is the named face's, and the interface energy is the mean of that face's and the opposite one's. The interface energy is against the bulk semiconductor and the strained contact, whose strain energy is the learned potential's, at the chemical potentials given, which are in the middle of any range that is left free, and against the pure element for any added atoms. That with no reservoir has each cell at the potentials that favour it least, of those that the two crystals allow. A relaxation has settled once its forces are under 0.12 eV/Å and the next step promises under 0.03 eV, or once they are under 0.35 eV/Å and two steps have gained under 0.03 eV.", "check_against_measurements": {"summary": "This method failed its comparison with measurements on such contacts. Against 8 published barriers of cleanly laid or reacted contacts on bare 6H-SiC, it was 0.39 eV off (root mean square), and 0.18 eV too high on average. Seven more, on oxygen-covered 3C-SiC, were 0.71 eV too low. Over all 15, the difference between two contacts was 0.51 eV off, which is worse than the 0.41 eV of predicting none, and had the right sign in only 12 of 23 pairs that differ by 0.2 eV or more. Most compounds, and interface energies, are unchecked. The calculated gaps are 0.11 to 0.14 eV under the measured ones in Hara's thesis (Kyoto University). So these values are this method's, and aren't known to be a real contact's.", "properties": {}}, "notes": ["on this polar face the barrier is rough, as the potential's slope in the semiconductor's middle is followed in a straight line to the face", "every interface is clean and at 0 K; the search lets the outer 3 to 4 Å of each crystal mix, which for a reactive metal can take up most or all of the contact, as that may be only 11 Å thick", "the search is short and can miss the lowest arrangement, and the barriers have no image lowering or band bending", "the k-mesh is shifted to leave out the zone's centre, so states at a band's very edge aren't sampled; a negative barrier means that the Fermi level lies in the band, and its size is rough", "VASP supplied the band edges' small steps from the k-mesh to the true extrema, and the spin–orbit shift", "the search could add or remove outer atoms, so the element that meets the contact needn't be the one that usually ends this face"], "electron_barrier_eV": 1.68, "hole_barrier_eV": 1.46, "hse06_band_gap_eV": 3.14, "interface_energy_J_per_m2": 1.43, "interface_energy_with_no_reservoir_J_per_m2": 1.75, "values_are": "means over the cells", "cells_without_a_result": 0, "barrier_standard_error_eV": 0.19, "barrier_standard_error_is": "from the 0.27 eV by which such a contact's cells usually scatter", "chemical_potentials_against_the_elements_eV": {"Si": -0.36, "C": -0.36, "Zr": -0.41, "Cu": -0.08}, "cells": [{"contact_face": "(111)", "contact_strains_percent": [-2.6, -2.6], "area_angstrom2": 57.4, "formula": "C56Cu50Si61Zr12", "electron_barrier_eV": 1.67, "hole_barrier_eV": 1.47, "interface_energy_J_per_m2": 1.46, "rough_electron_barrier_at_the_opposite_face_eV": 2.2, "k_mesh": [4, 4, 1], "largest_force_eV_per_angstrom": 0.053, "relaxation_settled": true, "thickest_mixed_layer_angstrom": 0.2, "contact_atoms": 62, "contact_atoms_over_3.6_angstrom_from_the_semiconductors": 43, "structure_from_the_learned_potential": {"lattice_angstrom": [[-1.538, 7.991, 0.0], [-6.152, -5.327, 0.0], [-3.28, -0.284, 36.061]], "species": ["Cu", "Cu", "Cu", "Cu", "Cu", "Cu", "Cu", "Cu", "Cu", "Cu", "Cu", "Cu", "Cu", "Cu", "Cu", "Zr", "Zr", "Zr", "Si", "Si", "Si", "Si", "C", "C", "C", "C", "C", "C", "C", "Si", "Si", "Si", "Si", "Si", "Si", "Si", "C", "C", "C", "C", "C", "C", "C", "Si", "Si", "Si", "Si", "Si", "Si", "Si", "C", "C", "C", "C", "C", "C", "C", "Si", "Si", "Si", "Si", "Si", "Si", "Si", "C", "C", "C", "C", "C", "C", "C", "Si", "Si", "Si", "Si", "Si", "Si", "Si", "C", "C", "C", "C", "C", "C", "C", "Si", "Si", "Si", "Si", "Si", "Si", "Si", "C", "C", "C", "C", "C", "C", "C", "Si", "Si", "Si", "Si", "Si", "Si", "Si", "C", "C", "C", "C", "C", "C", "C", "Si", "Si", "Si", "Si", "Si", "Si", "Si", "C", "C", "C", "C", "C", "C", "C", "Si", "Si", "Si", "Si", "Si", "Si", "Si", "Cu", "Cu", "Cu", "Cu", "Cu", "Si", "Zr", "Zr", "Zr", "Cu", "Cu", "Cu", "Cu", "Cu", "Cu", "Cu", "Cu", "Cu", "Cu", "Cu", "Cu", "Cu", "Cu", "Cu", "Zr", "Zr", "Zr", "Cu", "Cu", "Cu", "Cu", "Cu", "Cu", "Cu", "Cu", "Cu", "Cu", "Cu", "Cu", "Cu", "Cu", "Cu", "Zr", "Zr", "Zr"], "cartesian_positions_angstrom": [[-5.376, -0.448, -13.349], [-2.304, 2.182, -13.342], [-3.1, 6.202, -13.343], [-3.856, 3.976, -13.24], [-6.923, 1.322, -13.224], [-6.15, -2.689, -13.225], [-4.603, 1.764, -13.085], [-3.863, -2.227, -13.081], [-0.775, 0.408, -13.07], [-1.545, 4.42, -12.19], [-6.149, 3.536, -11.996], [-3.092, -0.021, -11.993], [-3.171, 2.789, -11.214], [-5.465, -1.47, -11.206], [-2.155, 6.626, -11.2], [-4.537, 4.868, -10.289], [-0.41, 1.621, -10.293], [-5.817, 1.482, -10.293], [-1.534, 4.419, -9.887], [-1.842, -0.662, -9.546], [-4.262, -0.74, -9.547], [-3.114, 1.398, -9.545], [-4.611, 4.474, -7.976], [-6.185, -3.568, -7.979], [-6.123, 1.754, -7.98], [-1.539, 4.437, -7.946], [-1.543, -0.88, -7.731], [-3.082, 1.766, -7.729], [-4.604, -0.891, -7.731], [-6.153, 3.55, -7.405], [-6.165, -1.819, -7.298], [-3.107, 3.582, -7.298], [-1.496, 6.224, -7.3], [-3.073, -1.816, -7.18], [-1.506, 0.909, -7.181], [-4.65, 0.902, -7.182], [-1.527, 0.892, -5.305], [-3.077, 3.565, -5.373], [-6.163, -1.784, -5.374], [-1.525, 6.208, -5.375], [-3.076, -1.788, -5.304], [-4.624, 0.894, -5.305], [-6.151, 3.551, -5.414], [-6.136, -3.553, -4.736], [-1.538, 4.438, -4.741], [-4.624, -0.893, -4.725], [-6.159, 1.789, -4.736], [-1.528, -0.896, -4.725], [-3.074, 1.786, -4.725], [-4.622, 4.426, -4.736], [-6.152, -3.552, -2.836], [-1.538, 4.44, -2.836], [-4.614, -0.888, -2.836], [-6.152, 1.776, -2.836], [-1.538, -0.888, -2.836], [-3.076, 1.776, -2.836], [-4.614, 4.44, -2.836], [-4.614, -2.664, -2.205], [-6.152, 0.0, -2.205], [-3.076, 0.0, -2.205], [-4.614, 2.664, -2.205], [0.0, 0.0, -2.205], [-1.538, 2.664, -2.205], [-3.076, 5.327, -2.205], [-4.614, -2.664, -0.312], [-6.152, 0.0, -0.312], [-3.076, 0.0, -0.312], [-4.614, 2.664, -0.312], [0.0, 0.0, -0.312], [-1.538, 2.664, -0.312], [-3.076, 5.327, -0.312], [-6.152, -3.552, 0.312], [-1.538, 4.44, 0.312], [-4.614, -0.888, 0.312], [-6.152, 1.776, 0.312], [-1.538, -0.888, 0.312], [-3.076, 1.776, 0.312], [-4.614, 4.44, 0.312], [-6.152, -3.552, 2.199], [-1.538, 4.44, 2.199], [-4.614, -0.888, 2.199], [-6.152, 1.776, 2.199], [-1.538, -0.888, 2.199], [-3.076, 1.776, 2.199], [-4.614, 4.44, 2.199], [-1.538, 0.888, 2.83], [-3.076, 3.552, 2.83], [-6.152, -1.776, 2.83], [-1.538, 6.215, 2.83], [-3.076, -1.776, 2.83], [-4.614, 0.888, 2.83], [-6.152, 3.552, 2.83], [-1.538, 0.888, 4.725], [-3.076, 3.556, 4.728], [-6.155, -1.772, 4.726], [-1.539, 6.218, 4.726], [-3.077, -1.775, 4.728], [-4.613, 0.889, 4.723], [-6.147, 3.554, 4.729], [-6.15, -3.55, 5.345], [-1.541, 4.445, 5.355], [-4.617, -0.887, 5.348], [-6.149, 1.776, 5.35], [-1.54, -0.888, 5.353], [-3.076, 1.778, 5.345], [-4.61, 4.443, 5.361], [-6.149, -3.55, 7.227], [-3.075, 1.778, 7.23], [-4.617, -0.889, 7.237], [-6.144, 1.773, 7.24], [-1.539, -0.888, 7.245], [-1.544, 4.447, 7.252], [-4.606, 4.443, 7.268], [-7.684, 2.666, 7.856], [-1.536, 2.662, 7.856], [-3.081, 0.006, 7.859], [-4.62, -2.662, 7.871], [-6.152, -0.003, 7.87], [-4.607, 2.656, 7.879], [-3.071, 5.342, 7.904], [-7.684, 2.666, 9.733], [-1.534, 2.66, 9.736], [-3.092, 0.018, 9.741], [-4.626, -2.666, 9.767], [-6.156, -0.014, 9.776], [-4.608, 2.648, 9.786], [-3.074, 5.351, 9.861], [-4.636, 4.433, 10.386], [-6.165, 1.762, 10.41], [-6.167, -3.571, 10.43], [-4.609, -0.893, 10.424], [-1.549, -0.809, 10.429], [-1.532, 4.404, 10.438], [-3.046, 1.781, 10.443], [-6.355, -0.307, 12.508], [-1.751, 0.532, 12.531], [-2.356, 3.215, 12.568], [-6.742, 2.363, 12.63], [-3.859, -1.208, 12.678], [-4.861, 4.159, 12.731], [-2.726, 5.927, 13.11], [-5.916, -2.925, 13.284], [-4.299, 1.405, 13.286], [-0.467, 0.129, 14.717], [-1.252, 4.146, 14.77], [-6.635, 1.018, 14.775], [-2.761, -0.316, 14.76], [-2.006, 1.914, 14.761], [-3.534, 3.693, 14.779], [-3.533, -2.512, 14.788], [-5.087, -0.747, 14.824], [-5.862, 3.24, 14.825], [-5.845, -2.974, 16.211], [-2.781, 5.914, 16.161], [-4.312, 1.482, 16.203], [-4.813, 4.146, 16.776], [-6.381, -0.302, 16.77], [-1.735, 0.582, 16.737], [-2.258, 3.248, 17.261], [-3.794, -1.185, 17.266], [-6.879, 2.358, 17.261], [-6.104, -1.643, 18.779], [-1.489, -0.75, 18.766], [-4.562, 2.791, 18.773], [-4.581, -3.409, 18.774], [-1.5, 5.475, 18.784], [-3.032, 1.032, 18.762], [-0.72, 1.478, 18.765], [-3.788, 5.037, 18.778], [-5.328, 0.59, 18.779], [-2.262, 3.255, 20.2], [-3.802, -1.19, 20.201], [-6.874, 2.364, 20.2], [-5.899, -2.977, 20.769], [-2.762, 5.968, 20.771], [-4.271, 1.438, 20.77], [-4.822, 4.139, 21.194], [-6.36, -0.3, 21.253], [-1.748, 0.588, 21.301]]}, "structure_relaxed_in_r2scan": {"lattice_angstrom": [[-1.538, 7.991, 0.0], [-6.152, -5.327, 0.0], [-3.267, -0.275, 36.098]], "species": ["Cu", "Cu", "Cu", "Cu", "Cu", "Cu", "Cu", "Cu", "Cu", "Cu", "Cu", "Cu", "Cu", "Cu", "Cu", "Zr", "Zr", "Zr", "Si", "Si", "Si", "Si", "C", "C", "C", "C", "C", "C", "C", "Si", "Si", "Si", "Si", "Si", "Si", "Si", "C", "C", "C", "C", "C", "C", "C", "Si", "Si", "Si", "Si", "Si", "Si", "Si", "C", "C", "C", "C", "C", "C", "C", "Si", "Si", "Si", "Si", "Si", "Si", "Si", "C", "C", "C", "C", "C", "C", "C", "Si", "Si", "Si", "Si", "Si", "Si", "Si", "C", "C", "C", "C", "C", "C", "C", "Si", "Si", "Si", "Si", "Si", "Si", "Si", "C", "C", "C", "C", "C", "C", "C", "Si", "Si", "Si", "Si", "Si", "Si", "Si", "C", "C", "C", "C", "C", "C", "C", "Si", "Si", "Si", "Si", "Si", "Si", "Si", "C", "C", "C", "C", "C", "C", "C", "Si", "Si", "Si", "Si", "Si", "Si", "Si", "Cu", "Cu", "Cu", "Cu", "Cu", "Si", "Zr", "Zr", "Zr", "Cu", "Cu", "Cu", "Cu", "Cu", "Cu", "Cu", "Cu", "Cu", "Cu", "Cu", "Cu", "Cu", "Cu", "Cu", "Zr", "Zr", "Zr", "Cu", "Cu", "Cu", "Cu", "Cu", "Cu", "Cu", "Cu", "Cu", "Cu", "Cu", "Cu", "Cu", "Cu", "Cu", "Zr", "Zr", "Zr"], "cartesian_positions_angstrom": [[-5.407, -0.441, -13.367], [-2.341, 2.219, -13.399], [-3.104, 6.221, -13.36], [-3.878, 4.001, -13.183], [-6.939, 1.347, -13.21], [-6.177, -2.681, -13.181], [-4.62, 1.786, -13.03], [-3.889, -2.201, -13.053], [-0.813, 0.425, -13.009], [-1.557, 4.443, -12.225], [-6.192, 3.559, -11.969], [-3.118, 0.006, -12.013], [-3.033, 2.81, -11.18], [-5.542, -1.406, -11.172], [-2.16, 6.582, -11.178], [-4.54, 4.874, -10.308], [-0.408, 1.614, -10.244], [-5.802, 1.495, -10.284], [-1.528, 4.472, -9.892], [-1.822, -0.657, -9.533], [-4.255, -0.791, -9.537], [-3.153, 1.385, -9.543], [-4.608, 4.469, -7.989], [-6.181, -3.568, -7.968], [-6.12, 1.754, -7.981], [-1.534, 4.438, -7.962], [-1.544, -0.879, -7.723], [-3.078, 1.754, -7.732], [-4.593, -0.889, -7.726], [-6.146, 3.549, -7.389], [-6.158, -1.814, -7.294], [-3.102, 3.575, -7.303], [-1.497, 6.224, -7.294], [-3.068, -1.821, -7.171], [-1.506, 0.905, -7.166], [-4.647, 0.902, -7.171], [-1.527, 0.891, -5.3], [-3.076, 3.564, -5.378], [-6.162, -1.784, -5.374], [-1.524, 6.208, -5.373], [-3.075, -1.79, -5.302], [-4.622, 0.892, -5.303], [-6.15, 3.549, -5.408], [-6.136, -3.554, -4.73], [-1.537, 4.438, -4.739], [-4.623, -0.894, -4.722], [-6.156, 1.787, -4.73], [-1.527, -0.898, -4.721], [-3.074, 1.787, -4.722], [-4.62, 4.425, -4.731], [-6.152, -3.552, -2.836], [-1.538, 4.44, -2.836], [-4.614, -0.888, -2.836], [-6.152, 1.776, -2.836], [-1.538, -0.888, -2.836], [-3.076, 1.776, -2.836], [-4.614, 4.44, -2.836], [-4.614, -2.664, -2.205], [-6.152, 0.0, -2.205], [-3.076, 0.0, -2.205], [-4.614, 2.664, -2.205], [0.0, 0.0, -2.205], [-1.538, 2.664, -2.205], [-3.076, 5.327, -2.205], [-4.614, -2.664, -0.312], [-6.152, 0.0, -0.312], [-3.076, 0.0, -0.312], [-4.614, 2.664, -0.312], [0.0, 0.0, -0.312], [-1.538, 2.664, -0.312], [-3.076, 5.327, -0.312], [-6.152, -3.552, 0.312], [-1.538, 4.44, 0.312], [-4.614, -0.888, 0.312], [-6.152, 1.776, 0.312], [-1.538, -0.888, 0.312], [-3.076, 1.776, 0.312], [-4.614, 4.44, 0.312], [-6.152, -3.552, 2.199], [-1.538, 4.44, 2.199], [-4.614, -0.888, 2.199], [-6.152, 1.776, 2.199], [-1.538, -0.888, 2.199], [-3.076, 1.776, 2.199], [-4.614, 4.44, 2.199], [-1.538, 0.888, 2.83], [-3.076, 3.552, 2.83], [-6.152, -1.776, 2.83], [-1.538, 6.215, 2.83], [-3.076, -1.776, 2.83], [-4.614, 0.888, 2.83], [-6.152, 3.552, 2.83], [-1.542, 0.88, 4.725], [-3.081, 3.546, 4.727], [-6.158, -1.782, 4.726], [-1.543, 6.21, 4.727], [-3.08, -1.783, 4.728], [-4.617, 0.88, 4.725], [-6.154, 3.545, 4.728], [-6.157, -3.559, 5.346], [-1.546, 4.434, 5.349], [-4.62, -0.897, 5.347], [-6.155, 1.767, 5.347], [-1.543, -0.896, 5.349], [-3.08, 1.768, 5.344], [-4.617, 4.433, 5.353], [-6.162, -3.565, 7.233], [-3.082, 1.762, 7.231], [-4.625, -0.904, 7.237], [-6.157, 1.76, 7.238], [-1.547, -0.898, 7.242], [-1.551, 4.429, 7.244], [-4.62, 4.427, 7.254], [-7.696, 2.652, 7.865], [-1.548, 2.648, 7.864], [-3.089, -0.011, 7.863], [-4.632, -2.68, 7.87], [-6.162, -0.019, 7.861], [-4.616, 2.64, 7.866], [-3.082, 5.325, 7.882], [-7.7, 2.641, 9.753], [-1.546, 2.64, 9.754], [-3.103, -0.011, 9.755], [-4.641, -2.69, 9.77], [-6.168, -0.03, 9.764], [-4.619, 2.631, 9.768], [-3.092, 5.323, 9.811], [-4.644, 4.411, 10.356], [-6.166, 1.744, 10.403], [-6.181, -3.592, 10.475], [-4.63, -0.916, 10.413], [-1.561, -0.86, 10.451], [-1.554, 4.403, 10.425], [-3.067, 1.759, 10.449], [-6.331, -0.263, 12.492], [-1.692, 0.579, 12.495], [-2.304, 3.31, 12.554], [-6.711, 2.434, 12.59], [-3.823, -1.2, 12.636], [-4.826, 4.178, 12.715], [-2.684, 5.986, 13.232], [-5.896, -2.894, 13.331], [-4.251, 1.432, 13.266], [-0.444, 0.17, 14.728], [-1.219, 4.175, 14.791], [-6.606, 1.057, 14.781], [-2.749, -0.27, 14.752], [-1.986, 1.951, 14.748], [-3.51, 3.718, 14.75], [-3.504, -2.471, 14.774], [-5.064, -0.7, 14.825], [-5.839, 3.27, 14.805], [-5.835, -2.944, 16.247], [-2.763, 5.952, 16.21], [-4.289, 1.503, 16.218], [-4.793, 4.172, 16.761], [-6.36, -0.269, 16.788], [-1.721, 0.609, 16.738], [-2.234, 3.273, 17.236], [-3.775, -1.157, 17.24], [-6.857, 2.375, 17.253], [-6.097, -1.619, 18.817], [-1.475, -0.724, 18.788], [-4.547, 2.811, 18.777], [-4.574, -3.381, 18.783], [-1.492, 5.496, 18.82], [-3.022, 1.052, 18.787], [-0.712, 1.504, 18.788], [-3.778, 5.066, 18.789], [-5.318, 0.612, 18.825], [-2.256, 3.291, 20.223], [-3.796, -1.176, 20.217], [-6.869, 2.386, 20.218], [-5.905, -2.971, 20.822], [-2.76, 6.008, 20.821], [-4.249, 1.457, 20.818], [-4.813, 4.156, 21.171], [-6.35, -0.28, 21.287], [-1.742, 0.61, 21.308]]}}, {"contact_face": "(111)", "contact_strains_percent": [-4.4, -4.4], "area_angstrom2": 73.7, "formula": "C81Cu68Si87Zr15", "electron_barrier_eV": 1.69, "hole_barrier_eV": 1.44, "interface_energy_J_per_m2": 1.39, "rough_electron_barrier_at_the_opposite_face_eV": 2.05, "k_mesh": [4, 4, 1], "largest_force_eV_per_angstrom": 0.064, "relaxation_settled": true, "thickest_mixed_layer_angstrom": 0.0, "contact_atoms": 83, "contact_atoms_over_3.6_angstrom_from_the_semiconductors": 61, "structure_from_the_learned_potential": {"lattice_angstrom": [[9.227, 0.0, 0.0], [-4.614, 7.991, 0.0], [0.027, -3.573, 38.619]], "species": ["Cu", "Cu", "Cu", "Cu", "Cu", "Cu", "Cu", "Cu", "Cu", "Cu", "Cu", "Cu", "Cu", "Cu", "Cu", "Cu", "Cu", "Cu", "Cu", "Cu", "Zr", "Zr", "Zr", "Si", "Si", "Si", "Si", "Si", "Si", "C", "C", "C", "C", "C", "C", "C", "C", "C", "Si", "Si", "Si", "Si", "Si", "Si", "Si", "Si", "Si", "C", "C", "C", "C", "C", "C", "C", "C", "C", "Si", "Si", "Si", "Si", "Si", "Si", "Si", "Si", "Si", "C", "C", "C", "C", "C", "C", "C", "C", "C", "Si", "Si", "Si", "Si", "Si", "Si", "Si", "Si", "Si", "C", "C", "C", "C", "C", "C", "C", "C", "C", "Si", "Si", "Si", "Si", "Si", "Si", "Si", "Si", "Si", "C", "C", "C", "C", "C", "C", "C", "C", "C", "Si", "Si", "Si", "Si", "Si", "Si", "Si", "Si", "Si", "C", "C", "C", "C", "C", "C", "C", "C", "C", "Si", "Si", "Si", "Si", "Si", "Si", "Si", "Si", "Si", "C", "C", "C", "C", "C", "C", "C", "C", "C", "Si", "Si", "Si", "Si", "Si", "Si", "Si", "Si", "Si", "C", "C", "C", "C", "C", "C", "C", "C", "C", "Si", "Si", "Si", "Si", "Si", "Si", "Si", "Si", "Si", "C", "C", "C", "C", "C", "C", "C", "C", "C", "Si", "Si", "Si", "Si", "Si", "Si", "Si", "Si", "Si", "Cu", "Cu", "Cu", "Cu", "Cu", "Cu", "Cu", "Cu", "Zr", "Zr", "Zr", "Zr", "Cu", "Cu", "Cu", "Cu", "Cu", "Cu", "Cu", "Cu", "Cu", "Cu", "Cu", "Cu", "Cu", "Cu", "Cu", "Cu", "Cu", "Cu", "Cu", "Cu", "Zr", "Zr", "Zr", "Zr", "Cu", "Cu", "Cu", "Cu", "Cu", "Cu", "Cu", "Cu", "Cu", "Cu", "Cu", "Cu", "Cu", "Cu", "Cu", "Cu", "Cu", "Cu", "Cu", "Cu", "Zr", "Zr", "Zr", "Zr"], "cartesian_positions_angstrom": [[0.0, 4.883, -15.758], [1.162, 2.868, -15.754], [-1.165, 2.87, -15.756], [4.613, 4.867, -15.756], [3.457, 6.87, -15.75], [-3.461, 6.87, -15.748], [2.303, 0.871, -15.561], [-1.16, 6.868, -15.555], [6.923, 0.872, -15.556], [5.764, 2.878, -15.55], [3.46, 2.878, -15.549], [1.156, 6.87, -15.552], [4.608, 0.873, -14.382], [-0.002, 0.928, -14.348], [2.265, 4.851, -14.347], [-2.268, 4.852, -14.345], [-0.002, 3.545, -13.832], [4.612, 3.887, -13.551], [-2.601, 7.371, -13.55], [2.601, 7.37, -13.549], [7.254, 2.411, -12.793], [1.968, 2.412, -12.791], [0.004, 5.822, -12.792], [4.614, 7.711, -12.337], [5.908, 5.463, -12.335], [3.312, 5.459, -12.335], [5.82, 0.189, -12.039], [3.407, 0.187, -12.039], [4.612, 2.28, -12.037], [7.654, 2.642, -10.505], [-0.003, 5.363, -10.502], [1.569, 2.642, -10.502], [4.612, 7.969, -10.437], [6.133, 5.334, -10.436], [3.09, 5.334, -10.435], [3.086, 0.004, -10.22], [6.138, 0.005, -10.219], [4.612, 2.648, -10.218], [1.518, 4.427, -9.903], [-0.002, 1.793, -9.904], [-1.522, 4.426, -9.903], [3.082, 7.096, -9.755], [-3.086, 7.096, -9.755], [4.612, 4.447, -9.754], [3.037, 1.794, -9.686], [-0.002, 7.058, -9.686], [6.187, 1.795, -9.686], [1.541, 4.439, -7.947], [-0.001, 1.77, -7.947], [-1.543, 4.44, -7.946], [3.086, 7.095, -7.868], [4.613, 4.45, -7.867], [-3.088, 7.094, -7.868], [-0.0, 7.086, -7.817], [3.061, 1.782, -7.817], [6.164, 1.781, -7.818], [-0.0, 3.55, -7.307], [3.064, 3.563, -7.246], [1.544, 6.196, -7.246], [7.706, 0.889, -7.247], [6.162, 3.563, -7.246], [1.52, 0.888, -7.247], [-1.544, 6.197, -7.246], [4.613, 6.213, -7.228], [4.613, 0.886, -7.218], [1.543, 6.209, -5.348], [4.614, 0.887, -5.331], [3.073, 3.558, -5.348], [4.614, 6.215, -5.339], [7.698, 0.885, -5.348], [6.154, 3.559, -5.348], [-1.543, 6.209, -5.348], [1.53, 0.886, -5.349], [0.0, 3.551, -5.381], [3.077, 7.102, -4.724], [6.156, 1.778, -4.728], [4.614, 4.44, -4.724], [-3.077, 7.102, -4.724], [0.0, 1.78, -4.73], [-1.533, 4.436, -4.73], [0.0, 7.097, -4.728], [3.071, 1.777, -4.728], [1.534, 4.436, -4.73], [3.076, 7.103, -2.836], [6.152, 1.776, -2.836], [4.614, 4.44, -2.836], [-3.076, 7.103, -2.836], [0.0, 1.776, -2.836], [-1.538, 4.44, -2.836], [0.0, 7.103, -2.836], [3.076, 1.776, -2.836], [1.538, 4.44, -2.836], [0.0, 0.0, -2.205], [7.69, 2.664, -2.205], [6.152, 5.327, -2.205], [-1.538, 7.991, -2.205], [1.538, 2.664, -2.205], [0.0, 5.327, -2.205], [1.538, 7.991, -2.205], [4.614, 2.664, -2.205], [3.076, 5.327, -2.205], [0.0, 0.0, -0.312], [7.69, 2.664, -0.312], [6.152, 5.327, -0.312], [-1.538, 7.991, -0.312], [1.538, 2.664, -0.312], [0.0, 5.327, -0.312], [1.538, 7.991, -0.312], [4.614, 2.664, -0.312], [3.076, 5.327, -0.312], [3.076, 7.103, 0.312], [6.152, 1.776, 0.312], [4.614, 4.44, 0.312], [-3.076, 7.103, 0.312], [0.0, 1.776, 0.312], [-1.538, 4.44, 0.312], [0.0, 7.103, 0.312], [3.076, 1.776, 0.312], [1.538, 4.44, 0.312], [3.076, 7.103, 2.199], [6.152, 1.776, 2.199], [4.614, 4.44, 2.199], [-3.076, 7.103, 2.199], [0.0, 1.776, 2.199], [-1.538, 4.44, 2.199], [0.0, 7.103, 2.199], [3.076, 1.776, 2.199], [1.538, 4.44, 2.199], [1.538, 6.215, 2.83], [4.614, 0.888, 2.83], [3.076, 3.552, 2.83], [4.614, 6.215, 2.83], [7.69, 0.888, 2.83], [6.152, 3.552, 2.83], [-1.538, 6.215, 2.83], [1.538, 0.888, 2.83], [0.0, 3.552, 2.83], [1.537, 6.216, 4.723], [4.614, 0.89, 4.73], [3.077, 3.553, 4.73], [4.615, 6.212, 4.726], [7.687, 0.891, 4.726], [6.152, 3.553, 4.73], [-1.536, 6.216, 4.723], [1.542, 0.891, 4.726], [0.001, 3.555, 4.723], [3.075, 7.104, 5.342], [6.148, 1.779, 5.358], [4.614, 4.436, 5.359], [-3.074, 7.104, 5.343], [0.001, 1.779, 5.342], [-1.536, 4.442, 5.349], [0.001, 7.103, 5.349], [3.08, 1.78, 5.358], [1.537, 4.442, 5.35], [0.001, 1.779, 7.224], [3.075, 7.104, 7.224], [-3.073, 7.104, 7.226], [-1.534, 4.444, 7.239], [0.0, 7.101, 7.24], [1.536, 4.443, 7.24], [6.146, 1.781, 7.259], [3.083, 1.782, 7.259], [4.614, 4.434, 7.261], [4.614, 7.993, 7.84], [-1.531, 2.667, 7.864], [1.54, 7.987, 7.865], [-1.539, 7.988, 7.865], [1.532, 2.667, 7.866], [-3.071, 5.334, 7.866], [3.072, 5.335, 7.867], [0.0, 5.329, 7.873], [4.615, 2.665, 7.915], [4.612, 7.992, 9.717], [-1.527, 2.665, 9.752], [1.542, 7.984, 9.754], [-1.545, 7.984, 9.754], [1.525, 2.666, 9.755], [-3.073, 5.34, 9.757], [3.07, 5.34, 9.758], [-0.002, 5.328, 9.787], [4.613, 2.663, 9.888], [-0.002, 1.753, 10.416], [-3.096, 7.118, 10.415], [3.094, 7.119, 10.418], [-1.548, 4.435, 10.416], [-0.001, 7.114, 10.417], [1.545, 4.437, 10.418], [6.192, 1.755, 10.43], [4.612, 4.481, 10.43], [3.037, 1.758, 10.43], [-4.586, 7.958, 12.344], [0.025, 5.296, 12.462], [6.933, 1.307, 12.625], [2.35, 1.312, 12.633], [4.637, 5.272, 12.639], [2.283, 3.995, 12.654], [-2.228, 4.002, 12.656], [0.022, 7.894, 12.66], [4.642, 2.632, 13.002], [2.325, 6.616, 13.31], [-2.272, 6.622, 13.31], [0.03, 2.648, 13.309], [8.105, 0.63, 14.784], [1.174, 0.632, 14.789], [6.935, 2.632, 14.793], [4.641, 6.632, 14.793], [5.786, 0.644, 14.794], [3.495, 0.644, 14.797], [2.349, 2.633, 14.799], [5.788, 4.615, 14.8], [3.492, 4.616, 14.802], [0.028, 6.624, 14.852], [1.179, 4.628, 14.854], [-1.126, 4.63, 14.852], [-2.29, 6.632, 16.248], [0.024, 2.623, 16.246], [2.339, 6.632, 16.248], [4.639, 2.631, 16.223], [0.026, 5.296, 16.846], [2.328, 1.298, 16.808], [4.641, 5.302, 16.81], [6.952, 1.298, 16.805], [-4.588, 7.961, 17.335], [-2.28, 3.964, 17.329], [0.027, 7.96, 17.329], [2.333, 3.964, 17.332], [-1.132, 5.964, 18.876], [1.172, 1.968, 18.873], [3.48, 5.967, 18.874], [5.79, 1.967, 18.842], [-2.282, 7.951, 18.873], [0.027, 3.958, 18.877], [2.335, 7.951, 18.872], [4.64, 3.96, 18.845], [-3.429, 5.967, 18.874], [-1.12, 1.969, 18.873], [1.184, 5.965, 18.877], [3.489, 1.968, 18.845], [-4.59, 7.96, 20.301], [-2.278, 3.968, 20.27], [0.024, 7.956, 20.268], [2.326, 3.968, 20.269], [-2.242, 6.608, 20.893], [0.026, 2.678, 20.893], [2.294, 6.607, 20.893], [4.641, 2.634, 20.829], [6.949, 1.301, 21.37], [4.64, 5.299, 21.37], [2.331, 1.3, 21.37], [0.026, 5.298, 21.422]]}, "structure_relaxed_in_r2scan": {"lattice_angstrom": [[9.227, 0.0, 0.0], [-4.614, 7.991, 0.0], [0.027, -3.576, 38.715]], "species": ["Cu", "Cu", "Cu", "Cu", "Cu", "Cu", "Cu", "Cu", "Cu", "Cu", "Cu", "Cu", "Cu", "Cu", "Cu", "Cu", "Cu", "Cu", "Cu", "Cu", "Zr", "Zr", "Zr", "Si", "Si", "Si", "Si", "Si", "Si", "C", "C", "C", "C", "C", "C", "C", "C", "C", "Si", "Si", "Si", "Si", "Si", "Si", "Si", "Si", "Si", "C", "C", "C", "C", "C", "C", "C", "C", "C", "Si", "Si", "Si", "Si", "Si", "Si", "Si", "Si", "Si", "C", "C", "C", "C", "C", "C", "C", "C", "C", "Si", "Si", "Si", "Si", "Si", "Si", "Si", "Si", "Si", "C", "C", "C", "C", "C", "C", "C", "C", "C", "Si", "Si", "Si", "Si", "Si", "Si", "Si", "Si", "Si", "C", "C", "C", "C", "C", "C", "C", "C", "C", "Si", "Si", "Si", "Si", "Si", "Si", "Si", "Si", "Si", "C", "C", "C", "C", "C", "C", "C", "C", "C", "Si", "Si", "Si", "Si", "Si", "Si", "Si", "Si", "Si", "C", "C", "C", "C", "C", "C", "C", "C", "C", "Si", "Si", "Si", "Si", "Si", "Si", "Si", "Si", "Si", "C", "C", "C", "C", "C", "C", "C", "C", "C", "Si", "Si", "Si", "Si", "Si", "Si", "Si", "Si", "Si", "C", "C", "C", "C", "C", "C", "C", "C", "C", "Si", "Si", "Si", "Si", "Si", "Si", "Si", "Si", "Si", "Cu", "Cu", "Cu", "Cu", "Cu", "Cu", "Cu", "Cu", "Zr", "Zr", "Zr", "Zr", "Cu", "Cu", "Cu", "Cu", "Cu", "Cu", "Cu", "Cu", "Cu", "Cu", "Cu", "Cu", "Cu", "Cu", "Cu", "Cu", "Cu", "Cu", "Cu", "Cu", "Zr", "Zr", "Zr", "Zr", "Cu", "Cu", "Cu", "Cu", "Cu", "Cu", "Cu", "Cu", "Cu", "Cu", "Cu", "Cu", "Cu", "Cu", "Cu", "Cu", "Cu", "Cu", "Cu", "Cu", "Zr", "Zr", "Zr", "Zr"], "cartesian_positions_angstrom": [[-0.005, 4.888, -15.809], [1.161, 2.875, -15.79], [-1.166, 2.878, -15.806], [4.607, 4.868, -15.777], [3.448, 6.881, -15.761], [-3.458, 6.884, -15.771], [2.3, 0.879, -15.554], [-1.162, 6.867, -15.537], [6.924, 0.881, -15.549], [5.769, 2.89, -15.533], [3.458, 2.885, -15.547], [1.155, 6.871, -15.547], [4.606, 0.883, -14.414], [0.004, 0.926, -14.362], [2.273, 4.855, -14.362], [-2.282, 4.865, -14.36], [-0.001, 3.55, -13.877], [4.618, 3.887, -13.528], [-2.595, 7.373, -13.528], [2.603, 7.373, -13.531], [7.264, 2.408, -12.806], [1.963, 2.415, -12.788], [0.007, 5.821, -12.806], [4.616, 7.727, -12.323], [5.916, 5.463, -12.317], [3.303, 5.456, -12.322], [5.825, 0.187, -12.025], [3.418, 0.19, -12.026], [4.619, 2.27, -12.026], [7.653, 2.642, -10.506], [-0.0, 5.369, -10.506], [1.574, 2.643, -10.5], [4.614, 7.97, -10.434], [6.133, 5.337, -10.433], [3.094, 5.337, -10.433], [3.09, 0.007, -10.213], [6.139, 0.007, -10.21], [4.614, 2.647, -10.214], [1.52, 4.43, -9.897], [-0.001, 1.796, -9.896], [-1.52, 4.429, -9.898], [3.086, 7.097, -9.746], [-3.085, 7.097, -9.747], [4.614, 4.449, -9.747], [3.039, 1.797, -9.672], [0.001, 7.058, -9.672], [6.191, 1.797, -9.673], [1.543, 4.44, -7.942], [-0.001, 1.774, -7.941], [-1.541, 4.439, -7.942], [3.083, 7.096, -7.862], [4.613, 4.449, -7.864], [-3.082, 7.097, -7.863], [0.001, 7.09, -7.812], [3.063, 1.782, -7.812], [6.165, 1.782, -7.812], [0.002, 3.553, -7.301], [3.065, 3.564, -7.241], [1.543, 6.197, -7.241], [7.708, 0.889, -7.242], [6.163, 3.564, -7.242], [1.52, 0.891, -7.243], [-1.541, 6.197, -7.242], [4.615, 6.215, -7.226], [4.614, 0.888, -7.216], [1.544, 6.208, -5.345], [4.614, 0.887, -5.332], [3.074, 3.558, -5.345], [4.615, 6.215, -5.338], [7.699, 0.885, -5.347], [6.155, 3.559, -5.346], [-1.543, 6.208, -5.347], [1.53, 0.886, -5.348], [0.0, 3.55, -5.38], [3.078, 7.102, -4.723], [6.157, 1.778, -4.727], [4.614, 4.441, -4.723], [-3.077, 7.102, -4.723], [0.0, 1.78, -4.727], [-1.533, 4.436, -4.727], [-0.0, 7.098, -4.727], [3.071, 1.777, -4.727], [1.534, 4.436, -4.728], [3.076, 7.103, -2.836], [6.152, 1.776, -2.836], [4.614, 4.44, -2.836], [-3.076, 7.103, -2.836], [0.0, 1.776, -2.836], [-1.538, 4.44, -2.836], [0.0, 7.103, -2.836], [3.076, 1.776, -2.836], [1.538, 4.44, -2.836], [0.0, 0.0, -2.205], [7.69, 2.664, -2.205], [6.152, 5.327, -2.205], [-1.538, 7.991, -2.205], [1.538, 2.664, -2.205], [0.0, 5.327, -2.205], [1.538, 7.991, -2.205], [4.614, 2.664, -2.205], [3.076, 5.327, -2.205], [0.0, 0.0, -0.312], [7.69, 2.664, -0.312], [6.152, 5.327, -0.312], [-1.538, 7.991, -0.312], [1.538, 2.664, -0.312], [0.0, 5.327, -0.312], [1.538, 7.991, -0.312], [4.614, 2.664, -0.312], [3.076, 5.327, -0.312], [3.076, 7.103, 0.312], [6.152, 1.776, 0.312], [4.614, 4.44, 0.312], [-3.076, 7.103, 0.312], [0.0, 1.776, 0.312], [-1.538, 4.44, 0.312], [0.0, 7.103, 0.312], [3.076, 1.776, 0.312], [1.538, 4.44, 0.312], [3.076, 7.103, 2.199], [6.152, 1.776, 2.199], [4.614, 4.44, 2.199], [-3.076, 7.103, 2.199], [0.0, 1.776, 2.199], [-1.538, 4.44, 2.199], [0.0, 7.103, 2.199], [3.076, 1.776, 2.199], [1.538, 4.44, 2.199], [1.538, 6.215, 2.83], [4.614, 0.888, 2.83], [3.076, 3.552, 2.83], [4.614, 6.215, 2.83], [7.69, 0.888, 2.83], [6.152, 3.552, 2.83], [-1.538, 6.215, 2.83], [1.538, 0.888, 2.83], [0.0, 3.552, 2.83], [1.54, 6.217, 4.722], [4.616, 0.89, 4.727], [3.078, 3.553, 4.726], [4.615, 6.214, 4.726], [7.689, 0.89, 4.727], [6.153, 3.552, 4.726], [-1.537, 6.217, 4.722], [1.541, 0.891, 4.726], [0.001, 3.552, 4.722], [3.076, 7.104, 5.343], [6.15, 1.779, 5.354], [4.615, 4.437, 5.353], [-3.074, 7.104, 5.343], [0.001, 1.778, 5.344], [-1.536, 4.441, 5.344], [0.001, 7.104, 5.344], [3.081, 1.779, 5.353], [1.539, 4.441, 5.344], [0.0, 1.778, 7.227], [3.075, 7.104, 7.226], [-3.076, 7.105, 7.226], [-1.536, 4.441, 7.232], [0.001, 7.104, 7.232], [1.537, 4.441, 7.232], [6.149, 1.779, 7.253], [3.08, 1.778, 7.252], [4.615, 4.438, 7.253], [4.612, 7.993, 7.846], [-1.532, 2.666, 7.864], [1.54, 7.987, 7.863], [-1.54, 7.986, 7.861], [1.533, 2.666, 7.862], [-3.071, 5.334, 7.861], [3.072, 5.333, 7.862], [0.0, 5.329, 7.856], [4.614, 2.665, 7.9], [4.611, 7.995, 9.73], [-1.53, 2.666, 9.757], [1.541, 7.982, 9.756], [-1.543, 7.984, 9.753], [1.531, 2.664, 9.755], [-3.07, 5.336, 9.754], [3.071, 5.335, 9.756], [0.002, 5.328, 9.756], [4.615, 2.665, 9.857], [0.001, 1.76, 10.428], [-3.094, 7.114, 10.417], [3.091, 7.112, 10.426], [-1.537, 4.442, 10.408], [-0.002, 7.102, 10.408], [1.54, 4.438, 10.409], [6.18, 1.759, 10.433], [4.615, 4.471, 10.432], [3.05, 1.76, 10.432], [-4.581, 7.96, 12.333], [0.029, 5.297, 12.444], [6.923, 1.317, 12.607], [2.348, 1.313, 12.612], [4.64, 5.283, 12.617], [2.261, 4.009, 12.623], [-2.212, 4.009, 12.627], [0.024, 7.883, 12.629], [4.634, 2.642, 12.941], [2.336, 6.632, 13.305], [-2.272, 6.625, 13.294], [0.026, 2.633, 13.309], [8.101, 0.636, 14.785], [1.177, 0.636, 14.785], [6.926, 2.638, 14.784], [4.64, 6.633, 14.788], [5.78, 0.653, 14.783], [3.494, 0.65, 14.79], [2.347, 2.64, 14.79], [5.786, 4.619, 14.792], [3.489, 4.618, 14.792], [0.024, 6.63, 14.857], [1.178, 4.633, 14.863], [-1.129, 4.635, 14.858], [-2.281, 6.631, 16.264], [0.022, 2.629, 16.274], [2.336, 6.637, 16.272], [4.64, 2.634, 16.246], [0.029, 5.296, 16.861], [2.331, 1.304, 16.814], [4.638, 5.299, 16.816], [6.948, 1.302, 16.813], [-4.578, 7.956, 17.325], [-2.276, 3.971, 17.331], [0.025, 7.955, 17.33], [2.339, 3.963, 17.334], [-1.134, 5.968, 18.923], [1.169, 1.973, 18.915], [3.477, 5.97, 18.916], [5.788, 1.971, 18.874], [-2.288, 7.955, 18.914], [0.021, 3.962, 18.912], [2.335, 7.956, 18.924], [4.638, 3.962, 18.879], [-3.433, 5.973, 18.915], [-1.121, 1.969, 18.924], [1.181, 5.971, 18.912], [3.488, 1.972, 18.878], [-4.59, 7.962, 20.345], [-2.288, 3.967, 20.279], [0.021, 7.968, 20.278], [2.328, 3.969, 20.285], [-2.236, 6.605, 20.959], [0.027, 2.698, 20.962], [2.279, 6.597, 20.962], [4.638, 2.635, 20.895], [6.93, 1.312, 21.427], [4.636, 5.291, 21.427], [2.336, 1.308, 21.425], [0.024, 5.299, 21.464]]}}], "notes_on_the_results": {"notes": ["the search could add or remove atoms at the chemical potentials given, as if from a reservoir, and the interface energy includes what that gained; had the two crystals been their only source, with pure elements left over, the same cells would give 1.75 J/m², or less if those elements reacted in turn"]}, "run_times": ["structure search with the learned potential PET-MAD, 2 runs (179 to 251 atoms): 1,057 to 1,108 s each on 16 vCPUs (AMD EPYC).", "r²SCAN relaxation in our DFT code, 2 runs (179 to 251 atoms): 280 to 357 s each on 16 vCPUs (AMD EPYC).", "r²SCAN single point in our DFT code (179 atoms): 1,143 s on 16 vCPUs (AMD EPYC).", "r²SCAN single point in our DFT code (251 atoms): 403 s on 60 vCPUs (AMD EPYC)."]}